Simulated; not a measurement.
{"formula": "C10H8CoN14", "space_group": "C2/c", "property": "Bader charges", "method": {"name": "r²SCAN+rVV10, with Bader's analysis of the density", "program": "our DFT code", "known_error": "In our tests on over 100 crystals, our DFT code's and VASP's mean charges of an element differed by 0.01 e in the median, and by about 0.3 e at most, in perchlorates, where our DFT code's match a calculation with all the electrons."}, "notes": ["Sites are numbered by element in the order of the structure's list, and are given only where an element's atoms differ by 0.05 e or more.", "A Bader charge is not an oxidation state: in a salt it's usually smaller, and in an alloy it also counts how the atoms share the space.", "Our own script averages the atoms' charges, and gives any maximum of the density on a bond between two like atoms of a non-metal or metalloid to those atoms.", "The remaining notes are on the crystal's structure and ground state.", "Without a U, the gap in r²SCAN+rVV10 of a compound with moments on an open d shell can be several times too narrow.", "r²SCAN+rVV10 can choose the wrong magnetic order, or give one to a crystal that really has none."], "caution": "The crystal's structure or ground state is in some doubt; see the notes after the results.", "values": {"mean_charges_e": {"Co": 1.46, "C": 1.27, "N": -1.18, "H": 0.3}, "charges_of_unlike_sites_e": {"C1": 0.52, "C2": 0.63, "C3": 1.62, "C4": 1.77, "C5": 1.79, "N1": -1.23, "N2": -1.52, "N3": -1.32, "N4": -0.73, "N5": -0.65, "N6": -1.41, "N7": -1.41, "H1": 0.12, "H2": 0.48, "H3": 0.09, "H4": 0.5}, "mean_basin_volumes_Å3": {"Co": 8.8, "C": 7.8, "N": 16.1, "H": 4.6}}, "structure": {"cell": {"a": 14.563, "b": 8.767, "c": 13.333, "beta": 119.99}, "sites": [["Co", "4c", 0.25, 0.25, 0], ["C", "8f", 0.0297, 0.1154, 0.8939], ["C", "8f", 0.0483, 0.0025, 0.6522], ["C", "8f", 0.0811, 0.1749, 0.4116], ["C", "8f", 0.1307, 0.4212, 0.7561], ["C", "8f", 0.1385, 0.4377, 0.1167], ["N", "8f", 0.0242, 0.143, 0.1448], ["N", "8f", 0.087, 0.4847, 0.6552], ["N", "8f", 0.1101, 0.3207, 0.425], ["N", "8f", 0.1312, 0.076, 0.9446], ["N", "8f", 0.1594, 0.0685, 0.4553], ["N", "8f", 0.1587, 0.3575, 0.8435], ["N", "8f", 0.1754, 0.3667, 0.0719], ["H", "8f", 0.0129, 0.2359, 0.8905], ["H", "8f", 0.0526, 0.401, 0.3945], ["H", "8f", 0.132, 0.033, 0.6972], ["H", "8f", 0.1875, 0.3542, 0.4655]], "relaxed_in": "r²SCAN+rVV10", "starting_structure": "a measured one from the Crystallography Open Database"}, "ground_state": {"method": "r²SCAN+rVV10", "program": "our DFT code", "energy_above_hull_meV_per_atom": 269, "magnetic_order": "antiferromagnetic", "kind_of_order_is_decided_in_this_method": false}, "notes_on_the_results": {"notes": ["The basins leave out 6% of the cell, where the density is under 0.001 electrons per bohr³.", "The remaining notes are on the crystal's structure and ground state.", "The magnetic order is undecided, since the lowest states are too close to rank with confidence.", "The gap depends on the order: in r²SCAN+rVV10 and on the same k-points, another state, with a net moment of 3.0 μB per formula unit, has a gap that is 0.28 eV narrower."]}, "run_times": {"this_property": ["Our DFT code, r²SCAN+rVV10 single point with Bader charges (66 atoms, 63 k-points, spin-polarised): 3.5 min on 16 vCPUs (AMD EPYC)."]}}